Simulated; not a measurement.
{"formula": "Cu2GaSe2S", "space_group": "Cc", "property": "band gap", "method": {"name": "HSE06, without phonons or spin–orbit coupling", "program": "dft", "known_error": "In our tests HSE06 closed several narrow gaps, of up to 0.3 eV, and an optical one of 0.75 eV. A zero can also be false where the real crystal has a lower symmetry."}, "notes": ["The calculation keeps the crystal's symmetry, so it could miss a gap that needs orbitals or charges to order, or atoms to pair."], "values": {"band_gap_eV": 0.0}, "structure": {"cell": {"a": 6.688, "b": 11.626, "c": 6.607, "beta": 109.55}, "sites": [["Cu", "4a", 0, 0.0838, 0], ["Cu", "4a", 0.0161, 0.2591, 0.4996], ["Ga", "4a", 0.0078, 0.4185, 0.0014], ["Se", "4a", 0.1273, 0.0846, 0.38], ["Se", "4a", 0.1378, 0.2485, 0.8799], ["S", "4a", 0.1364, 0.4192, 0.3771]], "relaxed_in": "r²SCAN", "starting_structure": "a calculated one from the Open Quantum Materials Database"}, "ground_state": {"method": "r²SCAN", "program": "dft", "energy_above_hull_meV_per_atom": 7, "band_gap_eV": 0.0, "magnetic_order": "none"}, "notes_on_the_results": {"notes": ["The remaining notes are on the crystal's structure and ground state.", "Another structure of this formula, one from OQMD in space group Cc too but with its atoms arranged differently, lies 7 meV per atom below the crystal."]}, "run_times": {"this_property": ["HSE06 single point with band energies (12 atoms, 4×4×4 k-mesh, bands at 4 k-points): 62 s on 16 vCPUs (AMD EPYC).", "HSE06 single point (12 atoms, 4×4×4 k-mesh): 41 s on 16 vCPUs (AMD EPYC).", "Together these used 27 vCPU-minutes."]}}